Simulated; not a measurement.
{"formula": "CaCu8Zn3", "space_group": "P3m1", "property": "optical response and colour of a metal", "method": {"name": "r²SCAN", "program": "dft", "known_error": "In our tests on 21 metals, its reflectance near 633 nm missed the measured one by 4 percentage points in the median, but by 19 to 28 in copper, TiN and AuAl₂, and in an earlier test by 38 in VN."}, "notes": ["The spectrum is that of independent particles, without local fields or spin–orbit coupling. The free electrons' damping isn't calculated, but taken as 0.1 eV. The transitions between bands are smeared by 0.1 eV, and their lifetimes, which would smooth peaks and dips, are left out.", "A reflectance is a flat surface's at normal incidence, and the colour is that of its mirror reflection in daylight. They and ε are means over polarisations. The film is free-standing and has that mean ε, and the sunlight is AM1.5G. The sphere is far smaller than the wavelength, and a value for a range is a mean over photon energy.", "r²SCAN puts the filled d bands of Cu too high, so any transitions from them begin too low, in a true metal by some tenths of an eV.", "The lowest plasmon is taken as the first energy at which ε₁ rises through zero with an ε₂ under 2, or under 5 if that zero is sharp. The strongest peak of energy loss can lie far higher. Over 8 eV ε₁ often grazes zero, so the plasmon can be many eV wide, and another zero could have counted. Its energy hasn't been tested against measurement."], "structure": {"cell": {"a": 4.867, "c": 8.047}, "sites": [["Ca", "1a", 0, 0, 0], ["Cu", "1b", "1/3", "2/3", 0.064], ["Cu", "1b", "1/3", "2/3", 0.5658], ["Cu", "3d", 0.1655, 0.8345, 0.3222], ["Cu", "3d", 0.503, 0.497, 0.802], ["Zn", "1a", 0, 0, 0.6041], ["Zn", "1c", "2/3", "1/3", 0.1776], ["Zn", "1c", "2/3", "1/3", 0.5134]], "relaxed_in": "r²SCAN", "starting_structure": "a calculated one from the Alexandria database"}, "values": {"unscreened_plasma_energy_of_free_electrons_eV": 4.87, "least_unscreened_plasma_energy_over_polarisations_eV": 4.78, "polarisation_of_plasmon_and_onset": "none, as they are those of the mean ε", "lowest_plasmon_eV": 10.92, "interband_onset_eV": null, "reflectance_percent": {"450 nm": 62, "550 nm": 65, "633 nm": 74, "650 nm": 76}, "permittivity_at_633_nm": {"ε1": -14, "ε2": 11}, "interband_ε2": {"0.5 eV": 152, "0.75 eV": 101, "1 eV": 56, "1.25 eV": 27, "1.5 eV": 16, "2 eV": 11, "3 eV": 9.0, "5 eV": 5.0}, "plasmonic_quality_−ε1/ε2_at_633_nm": 1.3, "colour_CIELAB": {"L*": 86, "a*": 3, "b*": 5, "C*": 6}, "sunlight_absorbed_by_an_opaque_piece_percent": 23, "daylight_through_a_10_nm_film_percent": 31, "width_of_hyperbolic_range_eV": 0.0, "absorption_of_a_small_sphere_in_water_um2_per_um3": {"400 to 700 nm": 20, "700 to 1350 nm": 2.2}, "mean_interband_ε2_from_800_to_2500_nm": 64}, "ground_state": {"method": "r²SCAN", "program": "dft", "energy_above_hull_meV_per_atom": 107, "magnetic_order": "none"}, "notes_on_the_results": {"notes": ["The free electrons' plasma energy is 4.87 eV (4.9 across c and 4.8 along c). With the transitions between bands, the lowest plasmon lies at 10.92 eV, where the mean ε₁ rises through zero and ε₂, with the free electrons' part, is 1.3.", "The mean ε₂ of the transitions between bands is already over 1 at 0.3 eV, the lowest energy that is looked at, so no onset is given. A clear window, in which it stays under 1 just above the plasmon, is looked for only where the plasmon lies under 5 eV.", "At 633 nm, depending on the polarisation, it reflects 73% across c and 77% along c, a contrast of 3 points by the unrounded values.", "The absorption of a small sphere of it in water has no strong, clear peak between 0.5 and 5 eV, but rises to 102 μm² per μm³ by 5 eV. The sphere's plasmon needs ε₁ near −3.5 and a small ε₂."]}, "run_times": {"this_property": ["r²SCAN single point with independent-particle optics (12 atoms, 450 k-points, 157 bands, k·p interpolation between the k-points): 2.2 min on 4 vCPUs (AMD EPYC)."]}}